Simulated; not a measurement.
{"formula": "LaRhPtSn2", "space_group": "P4/nmm", "property": "optical response and colour of a metal", "method": {"name": "r²SCAN", "program": "dft", "known_error": "In our tests on 21 metals, its reflectance near 633 nm missed the measured one by 4 percentage points in the median, but by 19 to 28 in copper, TiN and AuAl₂, and in an earlier test by 38 in VN."}, "notes": ["The spectrum is that of independent particles, without local fields or spin–orbit coupling. The free electrons' damping isn't calculated, but taken as 0.1 eV. The transitions between bands are smeared by 0.1 eV, and their lifetimes, which would smooth peaks and dips, are left out.", "A reflectance is a flat surface's at normal incidence, and the colour is that of its mirror reflection in daylight. They and ε are means over polarisations. The film is free-standing and has that mean ε, and the sunlight is AM1.5G. The sphere is far smaller than the wavelength, and a value for a range is a mean over photon energy.", "r²SCAN misplaces the f levels of La, so the transitions from or to them are unreliable.", "The lowest plasmon is taken as the first energy at which ε₁ rises through zero with an ε₂ under 2, or under 5 if that zero is sharp. The strongest peak of energy loss can lie far higher. Over 8 eV ε₁ often grazes zero, so the plasmon can be many eV wide, and another zero could have counted. Its energy hasn't been tested against measurement."], "structure": {"origin_choice": 2, "cell": {"a": 4.514, "c": 10.904}, "sites": [["La", "2c", 0.25, 0.25, 0.2461], ["Rh", "2a", 0.75, 0.25, 0], ["Pt", "2c", 0.25, 0.25, 0.6343], ["Sn", "2b", 0.75, 0.25, 0.5], ["Sn", "2c", 0.25, 0.25, 0.876]], "relaxed_in": "r²SCAN", "starting_structure": "a calculated one from the Open Quantum Materials Database"}, "values": {"unscreened_plasma_energy_of_free_electrons_eV": 3.6, "least_unscreened_plasma_energy_over_polarisations_eV": 1.88, "polarisation_of_plasmon_and_onset": "across c", "lowest_plasmon_eV": 12.62, "interband_onset_eV": null, "reflectance_percent": {"450 nm": 42, "550 nm": 51, "633 nm": 54, "650 nm": 53}, "permittivity_at_633_nm": {"ε1": -0.57, "ε2": 20}, "interband_ε2": {"0.5 eV": 60, "0.75 eV": 43, "1 eV": 32, "1.25 eV": 24, "1.5 eV": 18, "2 eV": 19, "3 eV": 10, "5 eV": 7.1}, "plasmonic_quality_−ε1/ε2_at_633_nm": 0.03, "colour_CIELAB": {"L*": 77, "a*": -1, "b*": 9, "C*": 9}, "sunlight_absorbed_by_an_opaque_piece_percent": 45, "daylight_through_a_10_nm_film_percent": 29, "width_of_hyperbolic_range_eV": 0.0, "absorption_of_a_small_sphere_in_water_um2_per_um3": {"400 to 700 nm": 19, "700 to 1350 nm": 6.4}, "mean_interband_ε2_from_800_to_2500_nm": 35}, "ground_state": {"method": "r²SCAN", "program": "dft", "energy_above_hull_meV_per_atom": 0, "magnetic_order": "none"}, "notes_on_the_results": {"notes": ["The free electrons' plasma energy is 3.60 eV (4.2 across c and 1.9 along c). The plasmon is given for light polarised across c, where the crystal conducts best. That polarisation's ε₁ first rises through zero at 1.36 eV, but with an ε₂ of 21 that is too damped to count as a plasmon. The lowest zero that is sharp, or has little loss, is the plasmon at 12.62 eV.", "Up to 8 eV, the mean ε₂ of the transitions between bands has a local peak of 66 at 0.6 eV. For light polarised across c, the ε₂ of the transitions between bands is already over 1 at 0.3 eV, the lowest energy that is looked at, so no onset is given. A clear window, in which it stays under 1 just above the plasmon, is looked for only where the plasmon lies under 5 eV.", "At 633 nm, depending on the polarisation, it reflects 56% across c and 49% along c, a contrast of 7 points.", "The absorption of a small sphere of it in water has no strong, clear peak between 0.5 and 5 eV, but rises to 57 μm² per μm³ by 5 eV. The sphere's plasmon needs ε₁ near −3.5 and a small ε₂.", "From 4.58 eV to 6.16 eV, ε₁ is negative for one polarisation and positive for another, and that is the widest of several such stretches. But to count as hyperbolic it has to be larger in size than ε₂ in both, and no such range is 0.05 eV wide. Within that stretch it comes nearest at 5.24 eV, where ε is 2.0 + 6.4i across c and −2.6 + 7.6i along c.", "The remaining notes are on the crystal's structure and ground state.", "The crystal's relaxation began in space group P2_1/m with 10 atoms in the primitive cell, and ended within 0.03 Å of the higher symmetry of space group P4/nmm."]}, "run_times": {"this_property": ["r²SCAN single point with independent-particle optics (10 atoms, 288 k-points, 144-point k-mesh for the optics, 183 bands, k·p interpolation between the k-points): 3.0 min on 4 vCPUs (AMD EPYC)."]}}